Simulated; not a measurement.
{"formula": "Hf2Pd3Au4", "space_group": "C2/m", "property": "relaxed structure and formation energy", "method": {"name": "r²SCAN", "program": "our DFT code", "known_error": "On alloys and other crystals with few anions or none in our tests, it missed measured formation enthalpies by 0.05 eV per atom and volumes by 1.5% on average. Its competing phases and elements may have used any of our builds. Put on one zero, their energies agreed within 0.13 meV per atom in nine of ten, but about one magnetic run in fifty ended in another state."}, "notes": ["A learned potential took the relaxation's first steps, and DFT finished it. No distortion of lower symmetry was looked for, except any that an order of spins or orbitals brings, so the crystal may be unstable against one.", "The values with spin–orbit coupling rest on a further run, with no atom moved. All the others leave it out. In our tests on six compounds, our DFT code and VASP differed by 0.01 eV per atom on average in the coupling's effect on the formation energy.", "The hull is built from a list of measured and predicted phases of these elements, in the same method. Most of those were relaxed by a learned potential and then loosely by DFT, which in a few left the potential's cell as it was.", "In our tests the cohesive energies of 22 transition metals missed by 0.4 eV per atom on average, and a compound carries its elements' errors in proportion.", "The states at the Fermi level are averaged over about 0.1 eV.", "A label such as Pd1 counts that element's sites, in the structure's order.", "The formation energy is relative to hcp Hf, fcc Pd (ferromagnetic in r²SCAN, unlike the real metal; the moments lower that metal by about 10 meV per Pd atom) and fcc Au.", "Our list of phases has no other structure of this formula, so none was compared."], "values": {"formation_energy_eV_per_atom": -0.627, "energy_above_hull_meV_per_atom": 5, "cohesive_energy_eV_per_atom": 4.93, "band_gap_eV": 0.0, "states_at_fermi_level_per_eV_per_atom": 0.29, "unenhanced_sommerfeld_coefficient_mJ_per_K2_per_mol_of_atoms": 0.68, "density_g_per_cm3": 15.97, "volume_Å3_per_atom": 16.92, "magnetic_order": "none", "formation_energy_with_spin_orbit_eV_per_atom": -0.647, "band_gap_with_spin_orbit_eV": 0.0, "states_at_fermi_level_with_spin_orbit_per_eV_per_atom": 0.29, "dimensions_of_bonding": 3, "is_polar": false, "nearest_neighbours_Å": {"Hf–Pd": 2.75, "Au–Au": 2.83, "Pd–Au": 2.84}, "neighbours": {"Hf": "5 Pd (2 at 2.75 and 3 at 2.88 Å) and 7 Au at 2.87 to 2.97 Å [cuboctahedron]", "Pd1": "4 Hf at 2.88 Å and 8 Au (4 at 2.89, 2 at 2.91 and 2 at 2.92 Å) [cuboctahedron]", "Pd2": "3 Hf (2 at 2.75 and 1 at 2.88 Å), 6 Au at 2.84 to 2.93 Å and 3 Pd (2 at 2.89 and 1 at 3.00 Å) [cuboctahedron]", "Au1": "6 Pd at 2.84 to 2.93 Å, 3 Au (2 at 2.85 and 1 at 2.93 Å) and 3 Hf (2 at 2.87 and 1 at 2.91 Å) [cuboctahedron]", "Au2": "4 Au (2 at 2.83 and 2 at 2.85 Å), 4 Pd (2 at 2.89, 1 at 2.90 and 1 at 2.92 Å) and 4 Hf (1 at 2.93, 2 at 2.94 and 1 at 2.97 Å) [cuboctahedron]"}, "shortest_distances_of_other_pairs_Å": {"Hf–Hf": 3.99}, "lowest_mixture_of_other_formulas": [{"formula": "HfPdAu2", "space_group": "Pmmn", "share_of_atoms": 0.667, "formation_energy_eV_per_atom": -0.648, "structure_is_from": "OQMD"}, {"formula": "HfPd3Au2", "space_group": "Cmmm", "share_of_atoms": 0.333, "formation_energy_eV_per_atom": -0.599, "structure_is_by_analogy": true}], "energy_above_that_mixture_meV_per_atom": 5}, "structure": {"cell": {"a": 9.342, "b": 3.992, "c": 8.745, "beta": 110.97}, "sites": [["Hf", "4i", 0.3295, 0, 0.7685], ["Pd", "2a", 0, 0, 0], ["Pd", "4i", 0.3283, 0, 0.4391], ["Au", "4i", 0.0034, 0, 0.3341], ["Au", "4i", 0.3346, 0, 0.1096]], "relaxed_in": "r²SCAN", "before_relaxation": {"source": "a calculated one from the Alexandria database", "space_group": "C2/m", "cell": {"a": 9.437, "b": 4.021, "c": 8.804, "beta": 111.11}, "sites": [["Hf", "4i", 0.3297, 0, 0.7683], ["Pd", "2a", 0, 0, 0], ["Pd", "4i", 0.3275, 0, 0.4387], ["Au", "4i", 0.003, 0, 0.3336], ["Au", "4i", 0.3343, 0, 0.1097]]}}, "notes_on_the_results": {"notes": ["No lower state came from starting with parallel spins.", "Its electrons could fill whole bands, but these overlap the next by at least 1.85 eV."]}, "run_times": {"relaxation_and_ground_state": ["The learned potential PET-MAD, first guess at the structure, which DFT may not use (9 atoms): 10 s on 4 vCPUs (AMD EPYC).", "Our DFT code, r²SCAN single point, 2 runs (9 atoms): 17 s (240 k-points, light settings) and 18 s (72 k-points, spin-polarised) on 4 vCPUs (AMD EPYC).", "Our DFT code, r²SCAN single point, 3 runs (9 atoms): from 10 s (240 k-points, spin-polarised, light settings) to 14 s (675 k-points) on 16 vCPUs (AMD EPYC), summing to 34 s.", "Our DFT code, r²SCAN relaxation (9 atoms, 240 k-points, 6 steps): 14 s on 16 vCPUs (AMD EPYC).", "Our DFT code, r²SCAN single point with band energies (9 atoms, 288 k-points, bands at 432 k-points): 19 s on 16 vCPUs (AMD EPYC).", "Our DFT code, r²SCAN single point with density of states (9 atoms, 144 k-points, 1,152-point k-mesh for the density of states): 14 s on 16 vCPUs (AMD EPYC).", "Our DFT code, r²SCAN+SOC single point with density of states (9 atoms, 144 k-points, 1,152-point k-mesh for the density of states): 57 s on 16 vCPUs (AMD EPYC).", "Together these used 40 vCPU-minutes."]}}